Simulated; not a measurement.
{"formula": "Si3N4", "space_group": "P6_3/m", "property": "point defect", "of": {"defect": "Ce on Si's site"}, "method": {"name": "r²SCAN supercell at one k-point, searched from several starting structures in PBEsol, corrected for its size, and set against HSE06's band edges, with the energies of the states that are stable or nearly so from a larger supercell of 168 atoms", "program": "VASP 6.6.1, with our DFT code for the band edges and the permittivity, and pydefect 0.10.1 for the correction", "known_error": "Levels of a 4f shell weren't checked against measurement, but in r²SCAN Eu's lay 1.1 and 2.9 eV nearer the valence band, in two crystals, than an empirical model of spectra puts them; formation energies were 0.5 eV off for Schottky and Frenkel pairs, nearly all in halides, and a like calculation of neutral oxygen vacancies was 0.8 eV off; those tests had no larger supercell."}, "notes": ["The remaining notes are on the crystal's structure and ground state.", "The gap in r²SCAN is typically 20 to 30% too narrow, by our tests."], "caution": "Some of these results are doubtful; see the notes after them.", "structure": {"cell": {"a": 7.606, "c": 2.906}, "sites": [["Si", "6h", 0.1755, 0.4061, 0.25], ["N", "2c", "1/3", "2/3", 0.25], ["N", "6h", 0.3303, 0.2991, 0.25]], "relaxed_in": "r²SCAN", "starting_structure": "a measured one from the Crystallography Open Database"}, "values": {"host_band_gap_eV": 5.77, "stable_charges": [1, 0, -1, -2], "further_charges_may_be_stable": true, "transition_levels": [{"charges": "+1/0", "above_valence_band_eV": 0.63, "below_conduction_band_eV": 5.14}, {"charges": "0/-1", "above_valence_band_eV": 3.34, "below_conduction_band_eV": 2.43}, {"charges": "-1/-2", "above_valence_band_eV": 5.72, "below_conduction_band_eV": 0.05}], "formation_energy_with_fermi_level_at_valence_band_top_eV": {"+1": 3.77, "0": 4.4, "-1": 7.75, "-2": 13.46, "-3": 19.48, "-4": 25.5}, "formation_energy_with_fermi_level_in_mid_gap_eV": 4.4, "growth_for_these_energies": {"favours_the_defect": "most", "chemical_potentials_from_elements_at_0_K_eV": {"Ce": -3.05, "Si": -1.62}, "in_equilibrium_with": ["N₂ gas at 1000 K and 1 bar", "solid CeSi₃N₅ from the Materials Project"]}, "unpaired_electrons": {"+1": 1, "0": 0, "-1": 1, "-2": 2}, "capture_of_a_carrier": {"charge_before": -1, "captures": "hole", "zero_phonon_line_eV": 3.34, "relaxation_energy_eV": 0.6, "mean_phonon_energy_meV": 101, "huang_rhys_factor": 6.0, "classical_barrier_to_nonradiative_capture_eV": 3.11, "emission_peak_if_radiative_eV": 2.74, "emission_width_at_300_K_eV": 0.59}}, "ground_state": {"method": "r²SCAN", "program": "our DFT code", "energy_above_hull_meV_per_atom": 0, "magnetic_order": "none"}, "notes_on_the_results": {"notes": ["Charges from +2 to −4 were calculated, in a supercell of 84 atoms whose images lie 9.6 Å apart. There, at one mean-value k-point, away from Γ, VASP relaxed 40 defect structures with PBEsol, and then, with r²SCAN, the best at each charge that the defect held. A relaxation stops, often at its first step in the second functional, once it is predicted to gain under 4 meV more in the first or 8 meV in the second, and that gain is counted. One that runs out of steps may have up to 50 meV left. The size correction (after Kumagai and Oba) uses a static permittivity of 7.7.", "Aligned by the mean electrostatic potential, HSE06's valence-band top lies 0.68 eV below r²SCAN's, and its conduction-band bottom 0.11 eV above r²SCAN's, whose gap is 4.98 eV with the supercell's settings. Unless it is said below, a deep level stays put while those edges move, so its depth changes by that edge's shift.", "With r²SCAN, VASP also relaxed the states that are stable or nearly so in a larger supercell, of 168 atoms whose images lie 13.2 Å apart, and corrected them likewise. That changed their energies by +0.18 eV at +2, +0.15 eV at +1, −0.09 eV at 0, −0.10 eV at −1, −0.12 eV at −2 and +0.11 eV at −3. The results include those changes, while the structures, the relaxation that follows a capture and any other state's energy are the first cell's. Counting from the valence-band top, the first cell alone gave (+2/+1) at 0.15 eV; (+1/0) at 0.86 eV; (0/−1) at 3.36 eV; (−1/−2) at 5.74 eV. Not all of that is settled. A still larger cell might move (+1/0) by up to as much again, either way.", "At a charge of 0, it has 4 N at 2.11 to 2.15 Å, where Si had 4 N at 1.73 Å. At a charge of −1, with one unpaired electron and 95% of the atoms' spin on one Ce, it has 4 N at 2.17 to 2.19 Å, where Si had 4 N at 1.73 Å. At a charge of +1, with one unpaired electron and 72% of the atoms' spin on one N, it has 4 N at 2.14 to 2.46 Å, where Si had 4 N at 1.73 Å (of which 1 N is now 3.88 Å away), and lies 2.1 Å off the site. At a charge of +2, with two unpaired electrons and 63% of the atoms' spin on one N, it has 4 N at 2.15 to 2.45 Å, where Si had 4 N at 1.73 Å (of which 1 N is now 4.08 Å away), and lies 2.1 Å off the site. At a charge of −2, with two unpaired electrons and 84% of the atoms' spin on one Ce, it has 4 N at 2.19 to 2.26 Å, where Si had 4 N at 1.73 Å, and lies 0.3 Å off the site.", "At a charge of −4 it or the atoms near it can rearrange, but the best such structure that was found misses being stable by 0.50 eV where it comes nearest: it has 4 N at 2.14 to 2.24 Å, where Si had 4 N at 1.73 Å, and lies 0.3 Å off the site, and one N atom has moved 0.9 Å away from the defect's site.", "At a charge of −1 the defect can capture a hole from the valence-band top, which frees 3.34 eV. The atoms then move, by 1.0 amu^½ Å in mass-weighted distance, and give 0.60 eV to phonons, so the emission peaks at 2.74 eV. Of that relaxation, 0.23 eV is the correction for the cell's size, mostly for the ions' polarisation beyond it. The motion and its forces are only those within the cell. By the forces that set off that motion, the phonons' mean energy is 101 meV, and so the Huang–Rhys factor is 6.0. That makes the band 0.58 eV wide at half its height in the cold, and 0.59 eV at 300 K. The two states' parabolas cross 3.1 eV up, which is the classical barrier to capture without light. Any error in HSE06's gap passes into these energies. Stiff modes rule the phonons' mean energy, so the Huang–Rhys factor is a lower bound. This isn't the light of a transition within Ce's own d or f shells, which wasn't calculated. The hole is taken from its band's edge, though by this method it first traps itself in this crystal, by 0.16 eV, which would lower the zero-phonon line by as much. In our tests in GaN, this method's emission peaks were 0.15 to 0.9 eV too low.", "Where Ce has a partly filled d or f shell, its levels are less sure, since r²SCAN misplaces such a shell. Spin–orbit coupling is left out, though it is strong in the f shell of Ce. That near the conduction-band bottom, and at so high a charge, (−1/−2) may not lie in the gap at all, given the error of the correction for the cell's size.", "At a charge of +2 the last hole lies on the host, is repelled by the defect, and is bound by less than the valence-band top moves from r²SCAN to HSE06, so that charge isn't counted. Whether a charge more positive than +1 is stable isn't known, since that turns on an energy that this method can't give.", "These numbers aren't settled, and are only for information. With the Fermi level at the valence-band top, the formation energy came out at 3.65 eV at a charge of +2. Counted from the valence-band top, the runs put the level (+2/+1) at 0.12 eV.", "N₂ is taken as no richer than at 1000 K and 1 bar, and all else is at 0 K. The supercell's shape and volume were held, and the strain around this Ce reaches its images, so the formation energies may be too high or too low.", "At a charge of −3, where it isn't stable, the last carriers may be the band's own, which only so small a cell holds near the defect. The size correction reaches 2.6 eV in the first supercell, so the energy at a charge of −4 is less sure. The level (+1/0) lies inside r²SCAN's own valence band, and would leave the gap if it moved with that edge to HSE06's. The level (−1/−2) lies inside r²SCAN's own conduction band, and would leave the gap if it moved with that edge to HSE06's. By this method, but for the move of the valence-band top to HSE06's, the last hole at a charge of +1 is bound hardly more deeply, if at all, than one that traps itself in the perfect crystal, which gains 0.16 eV with its self-interaction avoided. So it may belong or pass to the host, and that charge may not be stable. By this method, the last electron at a charge of −2 is bound hardly more deeply, if at all, than one that traps itself in the perfect crystal, which gains perhaps 0.28 eV with its self-interaction avoided. So it may belong or pass to the host, and that charge may not be stable. Each charge's spin was chosen at a k-point that splits degenerate levels, and in PBEsol unless another came close there, so a higher one may be the true one. At a charge of +1 and +2 it has moved so far that it is really an interstitial beside a vacancy. An electron that might trap itself beside it wasn't sought. Only the nearest neighbours are listed, so longer bonds may be left out. HSE06 often makes so wide a gap too narrow, by a few tenths of an eV or, in the widest, by over 2 eV, so levels may lie further from one edge or both than is given, and one just inside the true gap may be missed. The edges' error also passes into the formation energies of charged states, and of those with a shallow or localised carrier.", "The functionals r²SCAN and HSE06 agree that this defect can turn positive (a donor level) or negative (an acceptor level), but not on its charges: in r²SCAN it is stable at a charge of +1, 0, −1 and −2; in HSE06 at +1, 0 and −1. A level counts here however deep it is, and needn't dope the crystal. Further charges may be stable in r²SCAN. The defect has no settled list of charges in DD-RSH-CAM. Of the levels that can be compared, (+1/0) differs most: r²SCAN and HSE06 put it 11% and 3% of the way up their gaps, and differ by 8% of the gap. These results aren't independent: each hybrid starts from r²SCAN's structures and spins and tries no other charge, and r²SCAN takes HSE06's band edges.", "Across a series of dopants on Si's site in this crystal, r²SCAN, HSE06 and DD-RSH-CAM mostly agree on the trend of the levels that all three give as values. Among 17 dopants, 121 pairs of those levels have the same charges and lie at least 5% of the gap apart in some functional, and all three put 120 of these pairs in the same order. That leaves out any level that one of them doesn't settle, on which they may agree less. On whether a dopant can turn positive, negative, both or neither anywhere in the gap, they agree for 11 of the 12 whose stable charges all three give."]}, "run_times": {"this_property": ["Our DFT code, r²SCAN single point (14 atoms, 72 k-points): 5 s on 4 vCPUs (AMD EPYC).", "Our DFT code, HSE06 single point with band energies (14 atoms, 63 k-points, bands at 6 k-points): 34 s on 16 vCPUs (AMD EPYC).", "Our DFT code, r²SCAN single point with band energies (14 atoms, 160 k-points, bands at 4 k-points): 6 s on 4 vCPUs (AMD EPYC).", "Our DFT code, r²SCAN DFPT Γ-point phonons, permittivity and Born charges with their ground state (14 atoms, 72 k-points, further k-points of its own for the field's response): 18 s on 16 vCPUs (AMD EPYC).", "pydefect, finite-size charge corrections, 50 runs: 1 to 3 s each on 4 vCPUs, summing to 2.1 min.", "Its runs, timed or not, include those on the perfect crystal, and any on an element, but not those behind its hull of competing phases."]}}